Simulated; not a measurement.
{"formula": "CsYSeS", "space_group": "P6_3mc", "property": "effective masses", "method": {"name": "r²SCAN+rVV10 without spin–orbit coupling or phonons, as the bare bands' conductivity masses, averaged over each edge's carriers at 300 K", "program": "The DFT code and BoltzTraP2 26.3.1", "known_error": "In our tests against HSE06 with spin–orbit coupling, r²SCAN's mean masses were 8% off for the electrons of 12 semiconductors and 13% off for the holes of nine, which were mostly too light."}, "notes": ["A carrier's mass is the harmonic mean over directions.", "The distance to the next band is the least at one k-point, among the states within 0.1 eV of the edge.", "Spin–orbit coupling splits a degenerate valence top, and can make the holes' density-of-states mass lighter.", "The remaining notes are on the crystal's structure and ground state.", "The gap in r²SCAN+rVV10 is typically 20 to 30% too narrow, by our tests."], "structure": {"cell": {"a": 4.134, "c": 16.313}, "sites": [["Cs", "2b", "1/3", "2/3", 0], ["Y", "2a", 0, 0, 0.2428], ["Se", "2b", "1/3", "2/3", 0.3408], ["S", "2b", "1/3", "2/3", 0.6553]], "relaxed_in": "r²SCAN+rVV10", "starting_structure": "a calculated one from the Open Quantum Materials Database"}, "values": {"electron_mass_mₑ": 0.51, "electron_masses_by_direction_mₑ": {"in the ab plane": 0.49, "along c": 0.56}, "electron_density_of_states_mass_mₑ": 1.2, "effective_density_of_conduction_states_at_300_K_per_cm3": 3.3e+19, "conduction_bottom_at": "M", "distance_to_the_next_conduction_band_eV": 0.29, "hole_mass_mₑ": 1.1, "hole_masses_by_direction_mₑ": {"in the ab plane": 0.72, "along c": 49}, "hole_density_of_states_mass_mₑ": 3.4, "effective_density_of_valence_states_at_300_K_per_cm3": 1.6e+20, "valence_top_at": "Γ", "distance_to_the_next_valence_band_eV": 0.0}, "ground_state": {"method": "r²SCAN+rVV10", "program": "dft", "energy_above_hull_meV_per_atom": 4, "magnetic_order": "none"}, "notes_on_the_results": {"notes": ["Two bands meet at the valence top, to within 5 meV."]}, "run_times": {"this_property": ["r²SCAN+rVV10 single point with band energies, 2 runs (8 atoms, 72 k-points): 13 s (bands at 28 k-points) and 28 s (bands at 61 k-points) on 4 vCPUs (Intel Xeon).", "r²SCAN+rVV10 single point with band energies, 4 runs (8 atoms, 72 k-points): from 10 s (bands at 158 k-points) to 20 s (bands at 320 k-points) on 16 vCPUs (Intel Xeon), summing to 62 s.", "BoltzTraP2, band interpolation and Boltzmann transport (8 atoms, 7 bands, 323 irreducible k-points): 22 s on 4 vCPUs (AMD EPYC).", "Together these used 21 vCPU-minutes."]}}